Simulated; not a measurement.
{"formula": "La8CuMn7O24", "space_group": "Pm-3m", "property": "band gap", "method": {"name": "HSE06, without phonons or spin–orbit coupling", "program": "dft", "known_error": "In our tests HSE06 and r²SCAN disagreed on which magnets are half-metals, as on Co₂MnSi and Co₂FeSi, and we have no test of one spin's gap against measurement."}, "notes": ["HSE06 exaggerates a metal's splitting of the spins, and can make a half-metal of one that really has no such gap, or no moments.", "The calculation keeps the crystal's symmetry, so it could miss a gap that needs orbitals or charges to order, or atoms to pair.", "The remaining notes are on the crystal's structure and ground state.", "r²SCAN binds monovalent Cu in oxides too weakly against divalent Cu and the metal, by about 0.1 eV for each Cu atom in our test against measurement. So it makes Cu₂O unstable against CuO and Cu, though the real one is stable.", "r²SCAN+U can choose the wrong magnetic order, or give one to a crystal that really has none."], "caution": "Some of these results are doubtful; see the notes after them.", "structure": {"cell": {"a": 7.788}, "sites": [["La", "8g", 0.2469, 0.2469, 0.2469], ["Cu", "1a", 0, 0, 0], ["Mn", "1b", 0.5, 0.5, 0.5], ["Mn", "3c", 0, 0.5, 0.5], ["Mn", "3d", 0.5, 0, 0], ["O", "6e", 0.2556, 0, 0], ["O", "6f", 0.2497, 0.5, 0.5], ["O", "12h", 0.2489, 0.5, 0]], "relaxed_in": "r²SCAN+U (U = 1.7 eV on Mn)", "starting_structure": "a calculated one from the Open Quantum Materials Database"}, "values": {"band_gap_eV": 0.0, "gap_of_one_spin_eV": 3.31, "sizes_of_the_largest_moments_within_atomic_spheres_μB": {"Mn": 3.45, "Cu": 0.68}}, "ground_state": {"method": "r²SCAN+U", "program": "dft", "energy_above_hull_meV_per_atom": 41, "band_gap_eV": 0.0, "magnetic_order": "ferrimagnetic", "kind_of_order_is_decided_in_this_method": false}, "notes_on_the_results": {"notes": ["It is a half-metal in HSE06: the minority spin has a gap of 3.31 eV, with the Fermi level about 1.8 eV above the gap's lower edge.", "HSE06's state is the lower of two that were found with the d or f orbitals filled differently, by 2 meV per atom.", "In r²SCAN+U it is a half-metal too.", "The remaining notes are on the crystal's structure and ground state.", "The Mn ions lie on a symmetry axis and, by a rough count from the net moment, may have their d level partly filled, and no run started from a Jahn–Teller distortion that alternates from ion to ion. So r²SCAN+U could have missed a gap that needs such a distortion, or an order of the orbitals or charges.", "The crystal comes out as a metal with its U, which suits insulators: a U favours moments, and an order of charges or orbitals that would open a gap can be missed."]}, "run_times": {"this_property": ["HSE06 single point with band energies, 2 runs (40 atoms, 32 k-points, bands at 2 k-points, spin-polarised): 62 to 90 s each on 32 vCPUs (AMD EPYC).", "PBEsol+U single point, 6 runs (40 atoms, 2×2×2 k-mesh, spin-polarised): 38 s to 2.7 min each on 4 vCPUs (Intel Xeon), summing to 11 min.", "PBEsol+U single point (40 atoms, 2×2×2 k-mesh, spin-polarised): 3.3 min on 16 vCPUs (AMD EPYC).", "PBEsol+U search for the lowest filling of the orbitals (40 atoms, 2×2×2 k-mesh, spin-polarised, light settings): 6.3 min on 16 vCPUs (Intel Xeon).", "Together these used 4.6 vCPU-hours."]}}